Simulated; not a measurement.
{"formula": "Sr2CaO3", "space_group": "Fddd", "property": "orbital make-up of the electronic states", "method": {"name": "r²SCAN, with Löwdin's projections of the states", "program": "our DFT code", "known_error": "In our tests on 61 crystals, our DFT code and VASP agreed within 0.05 eV on a centre and 1 point on a share nine times in ten, but another choice of orbitals often changes a share by 10 to 60% of itself, and typically moves a centre by 0.1 eV, or by 0.3 for an early metal's d and 0.7 for a metal's p."}, "notes": ["Our DFT code projects the states on free atoms' orbitals, made orthogonal by Löwdin's method, and our own script averages over energy, so counts and shares are approximate.", "A shell's centre is the mean energy of the middle 80% of its filled states, over all its element's atoms, and its marks are the means around their 10% and 90% points. Its count includes its share of the bonds, so a formally empty shell has one too.", "What a shell has below the lowest energy that is counted, as in the 2s bands of N, O and F, is left out, so its count can be short.", "Energies are from the valence-band top, and states are counted down to −12 eV. A shell may have gaps between its marks, so its centre is a mean and needn't be a level. Weight in a distant band can pull a mark far out, and the centre too.", "The shares of the highest filled and the lowest empty state are means over any states that are degenerate with them. Those within 0.3 eV can differ, since a flatter band nearby can outweigh that state.", "The rest of the states lies in shells that aren't named, such as most elements' outer s, or in no orbital, as between the atoms. Most metals' empty p shells aren't projected on, so their neighbours' counts and shares take in part of that weight.", "The empty d shells of Sr and Ca are projected on for the shares, and not for the counts.", "The d shells of Sr and Ca are wide enough to take in part of the neighbours' states, so their weight in the filled states can be too high.", "The remaining notes are on the crystal's structure and ground state.", "The gap in r²SCAN is typically 20 to 30% too narrow, by our tests."], "values": {"filled_shells": {"O 2p": {"electrons_per_atom": 5.4, "centre_eV": -0.85, "lower_mark_eV": -1.6, "upper_mark_eV": -0.3}}, "shares_within_0.3_eV_of_the_valence_band_top_percent": {"O 2p": 92, "Sr 4d": 3, "Ca 3d": 1, "the rest": 3}, "shares_within_0.3_eV_of_the_conduction_band_bottom_percent": {"Sr 4d": 72, "Ca 3d": 26, "O 2p": 2, "the rest": 1}, "shares_of_the_highest_filled_state_percent": {"O 2p": 97, "the rest": 3}, "shares_of_the_lowest_empty_state_percent": {"Sr 4d": 73, "Ca 3d": 26}}, "structure": {"origin_choice": 2, "cell": {"a": 7.134, "b": 10.085, "c": 21.387}, "sites": [["Sr", "16g", 0.125, 0.125, 0.041], ["Sr", "16g", 0.125, 0.125, 0.3761], ["Ca", "16g", 0.125, 0.125, 0.5419], ["O", "16e", 0.386, 0.125, 0.125], ["O", "32h", 0.1197, 0.3693, 0.7109]], "relaxed_in": "r²SCAN", "starting_structure": "a calculated one from the Alexandria database"}, "ground_state": {"method": "r²SCAN", "program": "our DFT code", "energy_above_hull_meV_per_atom": 26, "magnetic_order": "none"}, "run_times": {"this_property": ["Our DFT code, r²SCAN single point with density of states, 2 runs (24 atoms, 5×5×5 k-mesh, 10×10×10 k-mesh for the density of states): 52 to 56 s each on 16 vCPUs (AMD EPYC).", "Of these, the runs added for the analysis of the shells (methods run: r²SCAN) used 14 vCPU-minutes.", "Of these, the runs added for the analysis of the band edges (methods run: r²SCAN) used 15 vCPU-minutes.", "A calculation may also rest on runs that weren't added for it."]}}